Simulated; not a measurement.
{"formula": "Mg3ZnO4", "space_group": "P-43m", "property": "point defect", "of": {"defect": "Li on Mg's site"}, "method": {"name": "HSE06 supercell at one k-point, with the atoms held where r²SCAN left them after a search in PBEsol, and corrected for its size", "program": "VASP 6.6.1, with our DFT code for the band gap and the permittivities, and pydefect 0.10.1 for the correction", "known_error": "Only two deep acceptors' levels were checked, which were 0.06 and 0.13 eV deeper than measured; it binds localised holes less deeply than our study in r²SCAN, by up to 2 eV in the widest gaps."}, "notes": ["This Li has no valence electron left to give once the defect's charge is −1, so at +1 the further holes are on the host's atoms. Only the nearest neighbours are listed, so longer bonds may be left out.", "The remaining notes are on the crystal's structure and ground state.", "The gap in r²SCAN is typically 20 to 30% too narrow, by our tests."], "caution": "Some of these results are doubtful; see the notes after them.", "values": {"host_band_gap_eV": 4.45, "stable_charges": [1, 0, -1], "further_charges_may_be_stable": true, "transition_levels": [{"charges": "+1/0", "above_valence_band_eV": 0.71, "below_conduction_band_eV": 3.74}, {"charges": "0/-1", "above_valence_band_eV": 1.13, "below_conduction_band_eV": 3.32}]}, "structure": {"cell": {"a": 4.557}, "sites": [["Mg", "3c", 0, 0.5, 0.5], ["Zn", "1a", 0, 0, 0], ["O", "4e", 0.2518, 0.2518, 0.2518]], "relaxed_in": "r²SCAN", "starting_structure": "a calculated one from the Alexandria database"}, "ground_state": {"method": "r²SCAN", "program": "our DFT code", "energy_above_hull_meV_per_atom": 107, "magnetic_order": "none"}, "notes_on_the_results": {"notes": ["Charges from +3 to −1 were calculated, in a supercell of 72 atoms whose images lie 10.2 Å apart. There, at one mean-value k-point, away from Γ, VASP relaxed 17 defect structures with PBEsol, and then, with r²SCAN, the best at each charge that the defect held. A relaxation stops, often at its first step in the second functional, once it is predicted to gain under 4 meV more in the first or 8 meV in the second, and that gain is counted. One that runs out of steps may have up to 50 meV left. The size correction (after Kumagai and Oba) uses a static permittivity of 6.3.", "VASP then ran HSE06 on four of the defect's structures and on the perfect cell, with the atoms held. Those are the states that were stable in r²SCAN or might become so, and the hybrid hasn't tested any other charge. The valence-band top is the perfect cell's highest level, moved by r²SCAN's step from its k-point to the true top, and the gap of 4.5 eV is HSE06's by our DFT code.", "As the Fermi level rises through the gap, the defect's charge goes from +1 to 0, then −1. (+1/0) lies 0.71 eV above the valence-band top and 3.74 eV below the conduction-band bottom. (0/−1) lies 1.13 eV above the valence-band top and 3.32 eV below the conduction-band bottom.", "Counting from the valence-band top, the study from r²SCAN's energies, in the same gap, has (0/−1) at 1.78 eV. That study's energy at a charge of 0 isn't plain r²SCAN's, whose self-interaction tends to spread a carrier. The trapped hole's energy is taken from its orbital, as calculated in the same structure without that carrier.", "At a charge of −1, it has 4 O at 1.97 to 2.01 Å, where Mg had 4 O at 1.97 Å. At a charge of 0, with one unpaired electron and 77% of the atoms' spin on one O, it has 3 O at 1.90 Å, where Mg had 4 O at 1.97 Å (of which 1 O is now 2.52 Å away), and lies 0.3 Å off the site. At a charge of +1, it has 4 O at 1.87 to 1.92 Å, where Mg had 4 O at 1.97 Å, and lies 0.3 Å off the site, and 2 O atoms have moved 0.9 Å off their sites, and two O have formed a bond of 1.52 Å.", "With self-interaction taken out, the study in r²SCAN traps a hole 1.78 eV from the valence-band top, at a charge of 0. Methods can differ by half an eV or more on such a carrier, even on one structure.", "No starting structure put a second hole into the first one's distortion, so a state with two may lie lower than any here, which would deepen its level or add one.", "In the study in r²SCAN, the last hole at a charge of +1 is bound hardly more deeply, if at all, than one that traps itself in the perfect crystal, which gains 0.42 eV with its self-interaction avoided. So it may belong or pass to the host, and that charge may not be stable. HSE06 often makes so wide a gap too narrow, by a few tenths of an eV or, in the widest, by over 2 eV, so levels may lie further from one edge or both than is given, and one just inside the true gap may be missed.", "The remaining notes are on the crystal's structure and ground state.", "Another structure of this formula, one from the Materials Project in space group Pm-3m, lies 85 meV per atom below the crystal."]}, "run_times": {"this_property": ["Our DFT code, r²SCAN single point (8 atoms, 5×5×5 k-mesh): 5 s on 4 vCPUs (AMD EPYC).", "Our DFT code, HSE06 single point with band energies (8 atoms, 54 k-points, bands at 1 k-point): 9 s on 16 vCPUs (AMD EPYC).", "Our DFT code, r²SCAN single point with band energies (8 atoms, 256 k-points, bands at 4 k-points): 7 s on 4 vCPUs (AMD EPYC).", "Our DFT code, r²SCAN DFPT Γ-point phonons, permittivity and Born charges with their ground state (8 atoms, 5×5×5 k-mesh, further k-points of its own for the field's response): 24 s on 4 vCPUs (AMD EPYC).", "pydefect, finite-size charge corrections, 21 runs: 2 to 3 s each on 4 vCPUs (AMD EPYC), summing to 45 s.", "Its runs, timed or not, include those on the perfect crystal, and the semilocal search for the defect's structures."]}}